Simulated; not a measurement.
{"formula": "BiTeI", "space_group": "P3m1", "property": "relaxed structure and ground state", "method": {"name": "PBE", "program": "dft", "in_general": "The crystal is relaxed with density functional theory in a plane-wave PAW code, using PBE, a GGA functional, with spin. DFT starts from a learned potential's guess (PET-MAD or PET-OMat) where that lies near the starting structure, and from the starting structure too where the guess goes far. A few collinear magnetic orders are tried wherever a moment survives, and the relaxation keeps the starting symmetry unless such an order lowers it. All this is at 0 K, for perfectly ordered crystals, without zero-point energy, spin–orbit coupling, a Hubbard U or long-range dispersion forces.", "caveats": ["Spin–orbit coupling, which is left out, may narrow or close this gap. In our tests on 266 insulators with bismuth, pooled over methods from PBE and r²SCAN to hybrids and G₀W₀, it took 0.45 eV off the gap in the median, and up to 1.7.", "It is sometimes given in P3, a subgroup of this structure's P3m1."]}, "values": {"volume_Å3_per_atom": 42.92, "density_g_per_cm3": 5.98, "formation_energy_eV_per_atom": -0.377, "band_gap_eV": 1.32, "least_direct_gap_eV": 1.48, "magnetic_order": "none"}, "structure": {"cell": {"a": 4.427, "c": 7.586}, "sites": [["Bi", "1a", 0, 0, 0], ["Te", "1b", "1/3", "2/3", 0.2241], ["I", "1c", "2/3", "1/3", 0.7254]], "relaxed_in": "PBE", "starting_structure": "a calculated one from the Materials Project", "before_relaxation": {"space_group": "P3m1", "cell": {"a": 4.396, "c": 7.223}, "sites": [["Bi", "1a", 0, 0, 0], ["Te", "1b", "1/3", "2/3", 0.2345], ["I", "1c", "2/3", "1/3", 0.7102]]}}, "notes_on_the_results": {"notes": ["Relaxed BiTeI: space group P3m1, 3 atoms in the primitive cell, 42.92 Å³ per atom, 5.98 g/cm³", "Neighbours: Bi has 3 Te at 3.07 Å and 3 I at 3.30 Å [BiTe₃I₃ octahedron, angles 84 to 92°]. Te has 3 Bi at 3.07 Å. I has 3 Bi at 3.30 Å.", "The strongest bonds, judged by their lengths, form layers, and the shortest contact between those is Te–I at 4.58 Å.", "Formation energy: −0.377 eV per atom, from rhombohedral Bi (space group R-3m), trigonal Te (space group P3_121) and solid I₂ (space group Cmce).", "Magnetism: no moments survive from a start with parallel spins.", "Band gap (PBE): 1.32 eV, indirect, from a point near k = (0.07, 0.07, 0.5) to A. At their nearest, the two edges' k-points lie 0.19 Å⁻¹ apart. The least direct gap is 1.48 eV, at A. Spin–orbit coupling, which is left out, may narrow or close this gap. In our tests on 266 insulators with bismuth, pooled over methods from PBE and r²SCAN to hybrids and G₀W₀, it took 0.45 eV off the gap in the median, and up to 1.7. Here k is in the reciprocal axes of the conventional cell."]}, "run_times": {"this_calculation": ["PBE single point (3 atoms, 108 k-points, spin-polarised): 7 s on 4 vCPUs (Intel Xeon).", "PBE relaxation, 2 runs (3 atoms): 40 s (375 k-points, 3 steps) and 49 s (108 k-points, 12 steps) on 4 vCPUs (Intel Xeon).", "PBE single point with band energies, 2 runs (3 atoms, 75 k-points): 8 s (bands at 70 k-points) and 8 s (bands at 18 k-points) on 4 vCPUs (Intel Xeon).", "Together these used 7.5 vCPU-minutes."]}}